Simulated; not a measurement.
{"formula": "Pd2In", "space_group": "C2/m", "property": "Bader charges", "method": {"name": "r²SCAN, with Bader's analysis of the density", "program": "our DFT code", "known_error": "In our tests on over 100 crystals, our DFT code's and VASP's mean charges of an element differed by 0.01 e in the median, and by about 0.3 e at most, in perchlorates, where our DFT code's match a calculation with all the electrons."}, "notes": ["Sites are numbered by element in the order of the structure's list, and are given only where an element's atoms differ by 0.05 e or more.", "A Bader charge is not an oxidation state: in a salt it's usually smaller, and in an alloy it also counts how the atoms share the space.", "Our own script averages the atoms' charges, and gives any maximum of the density on a bond between two like atoms of a non-metal or metalloid to those atoms.", "Electrons between the atoms, as in an electride, count as an atom's unless the density has a maximum there."], "structure": {"cell": {"a": 8.681, "b": 4.125, "c": 5.672, "beta": 102.99}, "sites": [["Pd", "2a", 0, 0, 0], ["Pd", "2c", 0, 0, 0.5], ["Pd", "4i", 0.3278, 0, 0.1848], ["In", "4i", 0.3467, 0, 0.6982]], "relaxed_in": "r²SCAN", "starting_structure": "a calculated one from the Alexandria database"}, "values": {"mean_charges_e": {"Pd": -0.37, "In": 0.75}, "charges_of_unlike_sites_e": {"Pd1": -0.31, "Pd2": -0.39, "Pd3": -0.39}, "mean_basin_volumes_Å3": {"Pd": 17.1, "In": 15.3}}, "ground_state": {"method": "r²SCAN", "program": "our DFT code", "energy_above_hull_meV_per_atom": 0, "magnetic_order": "none"}, "run_times": {"this_property": ["Our DFT code, r²SCAN single point with Bader charges (6 atoms, 972 k-points): 35 s on 4 vCPUs (AMD EPYC)."]}}